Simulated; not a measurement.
{"formula": "Gd2Ge2O7", "space_group": "P-1", "property": "relaxed structure and formation energy", "method": {"name": "r²SCAN", "program": "dft", "known_error": "On oxides and halides in our tests, it missed measured formation enthalpies by 0.07 eV per atom and volumes by 1% on average. Its competing phases and elements may have used any of our builds. Put on one zero, their energies agreed within 0.13 meV per atom in nine of ten, but about one magnetic run in fifty ended in another state."}, "notes": ["The hull is built from a list of measured and predicted phases of these elements, in the same method. Most of those were relaxed by a learned potential and then loosely by DFT, which in a few left the potential's cell as it was.", "A label such as Gd1 counts that element's sites, in the structure's order.", "The formation energy is relative to ferromagnetic hcp Gd, diamond Ge and O₂ molecules.", "The gap in r²SCAN is typically 20 to 30% too narrow, by our tests.", "r²SCAN can choose the wrong magnetic order, or give one to a crystal that really has none."], "caution": "Some of these results are doubtful; see the notes after them.", "structure": {"cell": {"a": 6.842, "b": 6.842, "c": 12.448, "alpha": 96.01, "beta": 90.9, "gamma": 91.59}, "sites": [["Gd", "2i", 0.0438, 0.3341, 0.1146], ["Gd", "2i", 0.1157, 0.1093, 0.3614], ["Gd", "2i", 0.3141, 0.8349, 0.1131], ["Gd", "2i", 0.3872, 0.1801, 0.633], ["Ge", "2i", 0.1298, 0.6353, 0.3791], ["Ge", "2i", 0.1638, 0.1403, 0.8844], ["Ge", "2i", 0.3804, 0.7042, 0.5962], ["Ge", "2i", 0.4904, 0.6559, 0.827], ["O", "2i", 0.0001, 0.6664, 0.0808], ["O", "2i", 0.0057, 0.0242, 0.1865], ["O", "2i", 0.0534, 0.2094, 0.5687], ["O", "2i", 0.0563, 0.4176, 0.3045], ["O", "2i", 0.2202, 0.8898, 0.63], ["O", "2i", 0.2353, 0.0902, 0.0129], ["O", "2i", 0.277, 0.8011, 0.3131], ["O", "2i", 0.2961, 0.71, 0.9114], ["O", "2i", 0.2875, 0.5556, 0.4808], ["O", "2i", 0.3411, 0.4976, 0.1231], ["O", "2i", 0.3671, 0.2029, 0.8139], ["O", "2i", 0.4046, 0.5344, 0.6928], ["O", "2i", 0.3832, 0.1445, 0.2208], ["O", "2i", 0.4211, 0.1588, 0.4475]], "relaxed_in": "r²SCAN", "before_relaxation": {"source": "a calculated one from the Open Quantum Materials Database", "space_group": "P-1", "cell": {"a": 6.823, "b": 6.834, "c": 12.315, "alpha": 94.04, "beta": 91.7, "gamma": 92.05}, "sites": [["Gd", "2i", 0.0456, 0.3295, 0.1145], ["Gd", "2i", 0.1138, 0.0819, 0.3608], ["Gd", "2i", 0.3157, 0.8303, 0.1158], ["Gd", "2i", 0.3715, 0.2314, 0.6293], ["Ge", "2i", 0.1416, 0.6148, 0.3812], ["Ge", "2i", 0.1663, 0.1476, 0.8845], ["Ge", "2i", 0.3845, 0.7346, 0.6027], ["Ge", "2i", 0.4887, 0.6703, 0.836], ["O", "2i", 0.0003, 0.661, 0.0827], ["O", "2i", 0.007, 0.0176, 0.1859], ["O", "2i", 0.0413, 0.2258, 0.5718], ["O", "2i", 0.0657, 0.3977, 0.3074], ["O", "2i", 0.2232, 0.9216, 0.6224], ["O", "2i", 0.2419, 0.097, 0.0161], ["O", "2i", 0.2897, 0.7837, 0.3121], ["O", "2i", 0.2932, 0.7227, 0.9197], ["O", "2i", 0.3003, 0.5567, 0.4927], ["O", "2i", 0.3428, 0.4914, 0.1169], ["O", "2i", 0.3677, 0.2116, 0.8113], ["O", "2i", 0.387, 0.5572, 0.7027], ["O", "2i", 0.3888, 0.1318, 0.2219], ["O", "2i", 0.4044, 0.1585, 0.449]]}}, "values": {"formation_energy_eV_per_atom": -2.771, "energy_above_hull_meV_per_atom": 11, "cohesive_energy_eV_per_atom": 6.02, "band_gap_eV": 4.13, "gap_is_direct": false, "least_direct_gap_eV": 4.26, "density_g_per_cm3": 6.56, "volume_Å3_per_atom": 13.16, "magnetic_order": "ferrimagnetic", "kind_of_order_is_decided_in_this_method": false, "net_moment_μB_per_formula_unit": 0.0, "dimensions_of_bonding": 3, "is_polar": false, "nearest_neighbours_Å": {"Ge–O": 1.72, "Gd–O": 2.25}, "neighbours": {"Gd1": "7 O at 2.29 to 2.45 Å [1 more O at 3.04 Å]", "Gd2 and Gd3": "8 O at 2.30 to 2.67 Å [more O from 3.42 Å]", "Gd4": "7 O (6 at 2.25 to 2.46 and 1 at 2.80 Å) [1 more O at 3.26 Å]", "Ge1, Ge2, Ge3 and Ge4": "4 O at 1.72 to 1.86 Å [GeO₄ tetrahedron, angles 97 to 123°]", "O1, O2, O3 and O7": "1 Ge at 1.75 to 1.78 Å and 3 Gd at 2.30 to 2.67 Å", "O4, O5, O6, O8, O10, O11 and O13": "1 Ge at 1.72 to 1.76 Å and 2 Gd at 2.25 to 2.57 Å", "O9": "2 Ge at 1.77 and 1.79 Å (126° apart)", "O12": "2 Ge at 1.77 and 1.86 Å (112° apart) and 1 Gd at 2.46 Å", "O14": "1 Ge at 1.75 Å and 3 Gd (1 at 2.31, 1 at 2.33 and 1 at 2.80 Å)"}, "shortest_distances_of_other_pairs_Å": {"Ge–Ge": 3.01, "Gd–Ge": 3.16, "Gd–Gd": 3.61}, "lowest_mixture_of_other_formulas": [{"formula": "Gd2Ge3O9", "space_group": "P-1", "share_of_atoms": 0.636, "formation_energy_eV_per_atom": -2.549, "structure_is_by_analogy": true}, {"formula": "Gd2GeO5", "space_group": "P2_1/c", "share_of_atoms": 0.364, "formation_energy_eV_per_atom": -3.094, "structure_is_from": "the Materials Project"}], "energy_above_that_mixture_meV_per_atom": -24}, "measured": ["Measured on Gd2Ge2O7 (phase not stated): density 6.7 g/cm³.", "Measured on Gd2Ge2O7 (P1): volume 13.02 Å³/atom (diffraction)."], "notes_on_the_results": {"notes": ["DFT reaches this structure both by itself and after a learned potential has taken the relaxation's first steps. No distortion of lower symmetry was looked for, except any that an order of spins or orbitals brings, so the crystal may be unstable against one.", "Through its 7 to 8 O, each Gd shares a face with 0 to 1 Gd, edges with 4 to 5 Gd and 1 Ge, and corners with 5 to 6 Ge. Through its 4 O, each Ge shares edges with 0 to 2 Gd, and corners with 4 to 7 Gd and 0 to 2 Ge (Ge–O–Ge 112 to 126°).", "The crystal lies 11 meV per atom above another structure of this formula, one from OQMD in space group P4_12_12. That structure has a formation energy of −2.782 eV per atom and 13.5 Å³ per atom, and is listed with 44 atoms in its primitive cell. On its own mesh of k-points, that structure's gap is 4.5 eV in r²SCAN (a full calculation may find another magnetic order, and a gap that differs by about 1 eV).", "Another structure of this formula, a measured one (COD 1528084) in space group P1, lies 3 meV per atom below the crystal, which counts as a tie, and has nearly the same volume.", "The magnetic order is undecided, since the lowest states are too close to rank with confidence. Its opposed Gd moments are equal, as in an antiferromagnet, and it counts as ferrimagnetic only because no symmetry relates their sites.", "The band gap runs from the top of the valence bands at the zone-boundary point k = (0, 0.5, −0.5) in the spin of the positive moments to the bottom of the conduction bands at Γ in the other. The least direct gap within one spin lies at Γ. Here k is in the reciprocal axes of the conventional cell."]}, "run_times": {"relaxation_and_ground_state": ["The learned potential PET-OMat, first guess at the structure, which DFT may not use (44 atoms): 25 s on 4 vCPUs (AMD EPYC).", "r²SCAN single point, 57 runs (spin-polarised): from 19 s (44 atoms, 18 k-points, light settings) to 4.9 min (44 atoms, 72 k-points) on 16 vCPUs (Intel Xeon), summing to 46 min.", "r²SCAN relaxation, 2 runs (44 atoms, spin-polarised): 1.8 min (12 k-points, 9 steps) and 1.9 min (18 k-points, 11 steps) on 16 vCPUs (Intel Xeon).", "r²SCAN single point with band energies, 2 runs (44 atoms, 72 k-points, spin-polarised): 2.2 min (bands at 22 k-points) and 2.9 min (bands at 73 k-points) on 16 vCPUs (Intel Xeon).", "Together these used 15 vCPU-hours."]}}